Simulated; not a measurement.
{"step": "SiIN(C(CH3)(NCH3))(CH3)* → SiN(C(CH3)(NCH3))(CH3)* + I*", "face": "ScSi(010)", "about": "Part of a network of reactions for the thermal atomic layer deposition of ScSi on itself. The slab was cut from the crystal at rev-vdW-DF2's lattice (a = 3.975, b = 9.870, c = 3.658 Å), and is 7.6 Å thick, with its lowest 50% of atoms held and Sc and Si outermost. In rev-vdW-DF2 it had the lowest surface energy of 26 endings of 9 low-index faces that aren't polar, each in its smallest cell, at chemical potentials midway between those of the film's equilibria with its two neighbouring solids. In rev-vdW-DF2's tests of this slab with Cl, CO and an adatom, a finer k-mesh than the energies' moved an energy of adsorption by up to 0.01 eV (0.6%), a wider cell (where the site was the same) by 0.007 eV (0.3%), and more held layers by 0.02 eV (1.1%), where the percentages are of those energies' mean size. Its low work function can bring the program's warning of density in the vacuum, but 7.5 Å more vacuum moved the energies of HN(CH₃)₂, CH₃ and Br by at most 0.001 eV (0.1% of their binding).", "method": "Plane-wave PAW DFT in our DFT code. rev-vdW-DF2 made the structures and vibrations, from starts that learned potentials proposed, and r²SCAN+rVV10, optB88-vdW and RPBE are single points on those structures. optB88-vdW is close kin to rev-vdW-DF2, so their agreement shows little, and RPBE has no dispersion, so it binds large fragments too weakly. A star marks what is adsorbed. Each fragment is alone in its cell on a clean face, where a film that grows is crowded and rough. Energies are electronic, with no zero-point energy unless they say so. The slab is Sc32Si32, with its lowest 32 atoms held, in a cell of 1.16 nm² by 25 Å, with a dipole correction. Its k-mesh is 2×2 shifted for structures and 3×3 for energies, which are extrapolated from a Gaussian smearing of 0.2 eV. Each energy had a search for lower electronic states. rev-vdW-DF2's also tested for a magnet, and the other methods have spin only where it found one. Wavenumbers are with the slab held still, so by the reduced mass the stretch of a bond to one of its atoms is too low, by up to about half where that atom is much the lighter. Reactants and products are each at their lowest found, and apart, from runs that aren't among those timed here. Atoms count as bonded within 1.22 times the sum of their covalent radii plus 0.1 Å, and hollows of different stacking aren't told apart.", "search": "The learned potential PET-MAD began 18 scans and 40 guesses with the bonds half made, and refined the lowest, which it also tried at 24 other places. Another learned potential climbed from 32 copies of the lowest tops. A second search began from a low pose of SiIN(C(CH3)(NCH3))(CH3)* that DFT had relaxed. DFT tried 2 of the lowest paths, and a lower one may exist. Moves between sites and conformers are taken to be faster than the step. One calculator jumped between all these structures, which is the likely cause of any warning on its trajectory's energy.", "known_errors": ["Against 15 barriers of small molecules on Ru, Rh, Ir and NiAl, derived from measurements (three are those of functionals that match molecular beams, one of them RPBE), the mean absolute error was 0.41 eV (46% of the mean size) in rev-vdW-DF2, 0.50 (55%) in r²SCAN+rVV10, 0.35 (39%) in optB88-vdW and 0.16 (18%) in RPBE. On average rev-vdW-DF2 put the 7 from the gas 0.56 eV (77%) too low, the 5 splittings on the surface 0.29 eV (31%) too low and the 3 recombinations 0.28 eV (22%) too high. In rev-vdW-DF2, 29 differences between them of over 0.2 eV (0.87 on average) were 58% off, and 86% had the right sign. So rev-vdW-DF2 missed our pass mark (0.2 eV and 25%, with differences under 50% off and 85% right in sign). RPBE met it. Trends between faces are barely tested. No measured case had a halogen, a precursor or a large ligand, or was on Mo or a silicide.", "A random 162 steps were searched again on PET-MAD alone, about three times as hard and from another seed. In rev-vdW-DF2 its top was over 0.1 eV lower (about 14% of a typical barrier) in 24, and that much higher in 11. Only 10 of the lower ones were converged saddles that lead to the products, and those were at most 0.5 eV lower.", "As a test of the program alone, VASP made r²SCAN+rVV10 single points on the same structures for 1099 steps of smaller fragments without spin. Its barriers differed from our DFT code's by a mean 0.004 eV (0.6% of their mean size), and by at most 0.03."], "outcome": "The top is a saddle that was converged on DFT's forces, with a negative curvature along its mode. DFT relaxations from its two sides gave the structures before and after it. Those could stop at 0.05 eV/Å, so either may be a shelf and no true minimum.", "top_above_the_reactants_eV": {"rev-vdW-DF2": 0.01, "r²SCAN+rVV10": 0.03, "optB88-vdW": 0.0, "RPBE": -0.01, "range": "0.04 eV, of values near zero (0.03 eV without RPBE)"}, "reaction_energy_eV": {"rev-vdW-DF2": -1.26, "r²SCAN+rVV10": -1.42, "optB88-vdW": -1.27, "RPBE": -1.6, "range": "0.34 eV, 25% of their mean size (0.16 eV without RPBE)", "signs": "agree"}, "rates": {"about": "By transition-state theory, at kT/h over the highest in free energy of the top and the two sides, with no tunnelling, diffusion or count of equivalent paths. Where two fragments meet, a constant is per site, and is to be multiplied by both coverages. The adsorbate's atoms vibrate harmonically on a rigid slab, with imaginary modes and those under 50 cm⁻¹ raised to that, which understates the entropy of what is loosely bound.", "°C": [200, 300, 400], "forward": {"rev-vdW-DF2_zero_point_change_to_the_top_eV": -0.01, "rev-vdW-DF2_prefactor_over_the_top_at_300_°C_per_s": "2.3e+12", "log10_rate_constant_per_s": {"rev-vdW-DF2": [12.2, 12.3, 12.3], "r²SCAN+rVV10": [12.0, 12.1, 12.2], "optB88-vdW": [12.4, 12.4, 12.4], "RPBE": [12.5, 12.5, 12.4], "range": [0.5, 0.4, 0.2], "range_without_RPBE": [0.4, 0.3, 0.2]}}, "backward": {"rev-vdW-DF2_zero_point_change_to_the_top_eV": -0.05, "rev-vdW-DF2_prefactor_over_the_top_at_300_°C_per_s": "3.1e+11", "log10_rate_constant_per_s": {"rev-vdW-DF2": [-1.5, 0.7, 2.3], "r²SCAN+rVV10": [-3.4, -0.8, 1.0], "optB88-vdW": [-1.4, 0.8, 2.4], "RPBE": [-5.0, -2.1, -0.1], "range": [3.6, 2.9, 2.5], "range_without_RPBE": [2.0, 1.6, 1.4]}}}, "in_rev-vdW-DF2": {"apart": {"SiIN(C(CH3)(NCH3))(CH3)*": "N to 1 Sc (×2); C to 2 Sc; Si to 3 Sc and 1 Si; I to 1 Sc", "SiN(C(CH3)(NCH3))(CH3)*": "N to 1 Sc (×2); Si to 4 Sc and 1 Si", "I*": "I to 2 Sc"}, "along_the_path": {"before": {"eV_against_the_top_on_the_structures_mesh": -0.01, "parting_Si16–I17_Å": 2.88, "bonded": "N to 1 Sc (×2); C to 2 Sc; Si to 3 Sc and 1 Si; I to 1 Sc"}, "top": {"eV_against_the_top_on_the_structures_mesh": 0.0, "parting_Si16–I17_Å": 3.15, "bonded": "N to 1 Sc (×2); C to 2 Sc; Si to 3 Sc and 1 Si; I to 1 Sc"}, "after": {"eV_against_the_top_on_the_structures_mesh": -0.64, "parting_Si16–I17_Å": 4.26, "bonded": "N to 1 Sc (×2); C to 2 Sc; Si to 3 Sc and 1 Si; I to 2 Sc"}}, "at_the_top": {"bonds_to_the_slab_Å": {"N5–Sc(s)": [2.01], "C6–Sc(s)": [2.5, 2.71], "N11–Sc(s)": [2.33], "Si16–Si(s)": [2.42], "Si16–Sc(s)": [2.59, 3.01, 3.27], "I17–Sc(s)": [2.83]}, "own_bonds_Å": {"C1–N5": 1.46, "N5–C6": 1.42, "C6–C7": 1.52, "C6–N11": 1.46, "N11–C12": 1.48, "N11–Si16": 1.8}, "bader_charge_e": -1.72, "bader_charges_e": {"C1": 0.34, "N5": -1.17, "C6": 0.39, "C7": -0.0, "N11": -1.43, "C12": 0.3, "Si16": 0.49, "I17": -0.59}, "work_function_eV": {"clean": 2.93, "with_it": 3.47}, "d_band_centre_of_the_bonded_atoms_when_clean_eV": 1.38, "largest_move_of_a_slab_atom_Å": 0.31, "wavenumbers_cm-1": "22i 28 76 84 94 99 115 144 174 185 200 226 234 253 278 290 355 357 404 476 588 608 765 881 971 996 1032 1066 1075 1086 1137 1150 1183 1324 1387 1394 1411 1415 1429 1433 1439 1449 2856 2864 2904 2918 2921 2960 2981 2984 3004", "structure_Å": "C1 0.00 0.00 3.47; H2 0.87 0.28 4.11; H3 -0.57 -0.79 4.00; H4 -0.65 0.89 3.40; N5 0.41 -0.41 2.14; C6 1.30 -1.50 2.04; C7 0.83 -2.80 2.69; H8 0.79 -2.74 3.79; H9 1.47 -3.67 2.45; H10 -0.19 -3.02 2.33; N11 2.71 -1.22 2.30; C12 3.40 -1.89 3.43; H13 4.45 -1.57 3.44; H14 2.94 -1.63 4.40; H15 3.39 -2.99 3.33; Si16 3.55 0.25 1.69; I17 2.46 2.90 3.00; Sc(s) 0.11 0.11 0.22; Sc(s) 2.84 -2.29 0.24; Si(s) 2.73 0.30 -0.59; Sc(s) 2.51 2.95 0.16; Sc(s) 5.50 0.28 -0.01"}}, "run_times": ["a search for a fragment's poses with the learned potential PET-MAD (81 atoms): 911 s on 16 vCPUs (AMD EPYC).", "a search for a step's saddles with the learned potential PET-MAD, 2 runs (81 atoms): 791 to 1,039 s each on 16 vCPUs (AMD EPYC, Intel Xeon).", "rev-vdW-DF2 search for a saddle and its ends in our DFT code, with the learned potential PET-MAD choosing the steps, 3 runs (81 atoms): 205 to 1,145 s each on 16 vCPUs (AMD EPYC, Intel Xeon).", "rev-vdW-DF2 relaxation of a slab in our DFT code (64 atoms): 66 s on 16 vCPUs (Intel Xeon).", "rev-vdW-DF2 single point on a slab in our DFT code, with a search for lower electronic states, 3 runs (64 to 81 atoms): 26 to 242 s each on 16 vCPUs (AMD EPYC, Intel Xeon).", "r²SCAN+rVV10 single point on a slab in our DFT code, with a search for lower electronic states, 2 runs (64 to 81 atoms): 99 to 117 s each on 16 vCPUs (AMD EPYC).", "optB88-vdW single point on a slab in our DFT code, with a search for lower electronic states, 2 runs (64 to 81 atoms): 34 to 66 s each on 16 vCPUs (AMD EPYC, Intel Xeon).", "RPBE single point on a slab in our DFT code, with a search for lower electronic states, 2 runs (64 to 81 atoms): 42 to 48 s each on 16 vCPUs (AMD EPYC, Intel Xeon).", "searches for saddles and their ends with a learned potential, and not DFT (81 atoms): 41 s on one shared H100.", "rev-vdW-DF2 force constants of an adsorbate by finite differences in our DFT code, 3 runs (81 atoms): 569 to 861 s each on 16 vCPUs (AMD EPYC, Intel Xeon)."]}